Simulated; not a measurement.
{"property": "capture of carriers at a defect's level", "host": "monoclinic HfO₂", "formula": "HfO2", "space_group": "P2_1/c", "defect": "an interstitial Mo", "symbol": "Mo_i", "level": "(+6/+5)", "series": ["Capture at the levels of Mo_i in monoclinic HfO₂", "Capture at the (+6/+5) level of Mo_i in monoclinic HfO₂, alone and with a neighbouring defect", "Capture at the (+6/+5) level of interstitials in monoclinic HfO₂", "Capture at the (+6/+5) level of interstitial Mo, in several hosts"], "method": "Every value is calculated by DFT, and not measured, in our plane-wave PAW DFT code. Each is under its method's name: the screened hybrid HSE06; DD-r²SCAN, which is r²SCAN with a share of 1/ε∞ = 0.22 of unscreened exact exchange; the middle-range hybrid HISS; or plain r²SCAN, whose gap is too narrow. The cell has 144 sites, on r²SCAN's lattice, with one mean-value k-point and smooth cutoffs centred on 510 eV (HSE06 and HISS) and 540 eV (DD-r²SCAN and r²SCAN). Each charge's start came from a search of many sites, shapes and spins in r²SCAN and HSE06. HSE06 relaxed those starts. To find two states that a downhill path joins, one charge's structure is then given the other charge and relaxed. Each method relaxed both states at those spins, and followed each along the line through the minima, with closed shells kept unpolarised. Lower electronic states were searched for at both minima's structures, and not at the other points. The points take a looser SCF tolerance than the default, which moved a test's energy by under 0.2 meV. Where the carrier leaves its orbital on the defect, the difference of the two curves is extended as a straight line. Levels have Kumagai and Oba's correction (Phys. Rev. B 89, 195205), and count from that method's own band edges. The ions beyond the cell are added, as a second vibration that a point charge displaces, to the relaxation energies, Huang–Rhys factors, light, barriers and cross-sections. Cross-sections follow Alkauskas, Yan and Van de Walle (Phys. Rev. B 90, 075202), on each method's anharmonic curves. All take HSE06's electron–phonon coupling with the bands within 26 meV of the edge, uncorrected for the cell's charge, and a point charge's Sommerfeld factor at HSE06's harmonic mean mass. That analysis is by our own code. There is no spin–orbit coupling, dispersion term, vibrational entropy or narrowing of the gap by vibrations.", "lab_check": {"result": "This kind missed most of the marks that were set before it was compared with measurements. Only its levels passed. The figures are HSE06's, mostly for Si, Ge and GaN, and no gate oxide or silicon nitride was checked.", "levels": "Passed in HSE06 and DD-r²SCAN, and missed in the other two. 55 of 57 were found, and missed by 0.13 eV on average (10% of the gap), and by up to 0.67. DD-r²SCAN's missed by 0.13, HISS's by 0.18 and r²SCAN's by 0.28. Differences within a host missed by 0.14 eV, which is 90% of their mean size, though those over 0.2 eV had the right sign in 93% of pairs. The only three in oxides (Ga₂O₃ and ZnO) were all about 0.4 eV too shallow (34 to 71% of their depth). HSE06's gaps of GaN and AlN are 8% too narrow, and the other hybrids' 5 to 16% too wide. Oxides' gaps may be further off.", "relaxation_energies": "Missed. 20 were too large by 0.17 eV on average (53% of the measured mean), as an offset and not a factor, and the other hybrids' were larger still. In GaN about 0.07 eV of that comes from how the measured ones are defined. Changes within a host were good to 28%, and those over 0.1 eV had the right sign in 96% of pairs. Ten phonon energies were 37% too low, largely as they leave out the ions beyond the cell.", "light": "Missed. All 16 energies were too low, by 0.45 eV on average (17%; DD-r²SCAN's missed by 12% and HISS's by 11%) and by up to 1.3 in ZnO, though changes over 0.2 eV within a host all had the right sign. Ten widths in GaN were within 11% on average, but their order was unreliable.", "cross_sections": "Missed badly. 30 of 44 got a value. The 16 that release under three times their relaxation energy were off by a median factor of 10, and by up to 10⁵. The other 14 were off by a median factor of about 6,000, and by up to 10¹⁰ or more, nearly all too low, as were all 7 at attractive centres.", "barriers": "Missed. The cross-sections' own had a value for only 11, which missed by 0.02 eV on average, or as much as their size. Of the 16 classical barriers on the curves, 8 were under 0.1 eV, and the rest were 0.12 to 2.3 eV. So a high barrier or a small cross-section here doesn't show that the real capture is slow."}, "known_error": "A random sample, of 69 levels of 25 defects, was repeated in HSE06 in a cell about twice as large, at one k-point. In gaps over 2 eV the levels moved by 0.3% of the gap on average, the relaxation energies by 1.5% of their mean and the barriers by 5% of theirs. In narrower gaps those were 1.3%, 7% and 27%, the last mostly in a few cases. Cross-sections typically moved under twofold, but at worst by over 10⁵ (in Ge). By the later, fuller set of those repeats, about one in nine distances between the minima, and one in seven Huang–Rhys factors, moved by 10% or more. Searching 26 crossings in all coordinates changed their barriers by about 20% of their mean, and lowered 5 by over 0.1 eV. In a small cell, VASP's HSE06 repeated 172 sums of the two relaxation energies to 0.3% of their mean in the wider gaps, and to 0.5% in the narrower. In one more it ended in another electronic state, and was 55% higher. A barrier that rests on an extended curve is rough. Searching 47 defects again, with three times the random moves, found a state that was over 0.1 eV lower at 5 of their 154 stable charges (3%), all in oxides.", "definitions": "Q is the mass-weighted distance along the straight line from the higher charge's minimum (x = 0) to the lower's (x = 1). A charge's relaxation energy is its energy at the other's structure above its own minimum. Its phonon energy is from the cell's curvature along Q about that minimum, and its Huang–Rhys factor counts the phonons in its relaxation. A barrier on the curves is the least classical energy at which the two states meet, with the carrier at its band's edge. Tunnelling or a crossing off the line can make a real activation energy far lower, and a repulsive centre's field adds to it. Marcus's is (released − λ)²/4λ, for the mean relaxation energy λ, where the two are within twofold. A capture is inverted if it releases more than the final charge's relaxation energy. Light's energies are vertical ones, between the level and that band's edge. They're given where they lie in the gap and both charges keep the carrier on the defect, and don't show that it glows. A width is at half height, for a Gaussian. It takes one vibration along the line for all those in the cell, and so is narrower than they would give wherever soft and stiff ones both take part. A cross-section is for direct capture by many phonons alone, into one final structure, and is the coefficient over √(3kT/m), with the density-of-states mass. It leaves out capture through excited or hydrogen-like states, other vibrations, Auger capture and light, so a real one can be far larger. The carrier is taken to be in its band, though many oxides trap holes by themselves. A host's atom between the sites, with an empty site beside it, has sometimes just swung aside by about 1 Å, with its bonds whole. A small v is a vacancy.", "notes_with_values_in_HSE06_unless_they_name_another_method": ["In this host HSE06 traps a hole with no defect, about 0.11 eV from its band's edge. So a defect binds one only by as much as its level is deeper than that.", "Some of these results are doubtful; see the notes after them."], "band_gap_eV": {"HSE06": 5.72, "DD-r²SCAN": 6.58, "HISS": 6.58, "r²SCAN": 4.59}, "level_above_valence_band_eV": {"HSE06": 0.31, "DD-r²SCAN": 0.6, "HISS": 0.5, "r²SCAN": -0.19}, "distance_between_the_minima_u½Å": {"HSE06": 2.17, "DD-r²SCAN": 2.18, "HISS": 2.2, "r²SCAN": 2.03}, "longest_move_of_an_atom_Å": {"HSE06": 0.1, "DD-r²SCAN": 0.1, "HISS": 0.1, "r²SCAN": 0.1}, "part_of_each_relaxation_energy_from_ions_beyond_the_cell_eV": 0.28, "states": [{"charge": 6, "net_spin_μB": 0, "structure_in_HSE06": "One Mo lies between the sites, with 7 O at 1.85 to 2.22 Å and 1 Hf at 2.66 Å.", "relaxation_energy_eV": {"HSE06": 0.87, "DD-r²SCAN": 0.9, "HISS": 0.96, "r²SCAN": 0.74}, "phonon_energy_meV": {"HSE06": 33, "DD-r²SCAN": 34, "HISS": 35, "r²SCAN": 31}, "Huang_Rhys_factor": {"HSE06": 21.0, "DD-r²SCAN": 22.0, "HISS": 23.0, "r²SCAN": 18.0}}, {"charge": 5, "net_spin_μB": 1, "structure_in_HSE06": "One Mo lies between the sites, with 7 O at 1.88 to 2.27 Å and 1 Hf at 2.59 Å.", "relaxation_energy_eV": {"HSE06": 0.93, "DD-r²SCAN": 0.96, "HISS": 1.01, "r²SCAN": 0.83}, "phonon_energy_meV": {"HSE06": 34, "DD-r²SCAN": 34, "HISS": 35, "r²SCAN": 33}, "Huang_Rhys_factor": {"HSE06": 23.0, "DD-r²SCAN": 23.0, "HISS": 24.0, "r²SCAN": 20.0}}], "electron_capture": {"reaction": "Mo_i(+6) + e⁻ → Mo_i(+5)", "centre": "attractive", "energy_released_eV": {"HSE06": 5.41, "DD-r²SCAN": 5.98, "HISS": 6.08, "r²SCAN": 4.77}, "barrier_on_the_curves_eV": {"HSE06": "over 2.5", "DD-r²SCAN": "over 2.5", "HISS": "over 2.5", "r²SCAN": "over 2.5"}, "Marcus's_barrier_eV": {"HSE06": "over 2.5", "DD-r²SCAN": "over 2.5", "HISS": "over 2.5", "r²SCAN": "over 2.5"}, "emitted_light_eV": {"HSE06": 4.49, "DD-r²SCAN": 5.02, "HISS": 5.07, "r²SCAN": 3.95}, "its_width_at_0_K_eV": {"HSE06": 0.51, "DD-r²SCAN": 0.51, "HISS": 0.53, "r²SCAN": 0.49}, "doubts_on_the_cross_section": "In HSE06 the capture releases over three times its relaxation energy, where one vibration gives far too little, and other routes usually take over. An attractive centre often captures much faster through its hydrogen-like states.", "direct_multiphonon_cross_section_at_300_K_cm²": {"HSE06": "under 1e-24", "DD-r²SCAN": "under 1e-24", "HISS": "under 1e-24", "r²SCAN": "under 1e-24"}, "in_HSE06": {"coupling_eV_per_u½Å": 0.018, "coupling_taken_at": "Mo_i(+5)", "Sommerfeld_factor_at_300_K": 63.0}}, "hole_capture": {"reaction": "Mo_i(+5) + h⁺ → Mo_i(+6)", "centre": "repulsive", "energy_released_eV": {"HSE06": 0.31, "DD-r²SCAN": 0.6, "HISS": 0.5, "r²SCAN": -0.19}, "barrier_on_the_curves_eV": {"DD-r²SCAN": 0.03, "HISS": 0.06}, "Marcus's_barrier_eV": {"HSE06": 0.1, "DD-r²SCAN": 0.03, "HISS": 0.06, "r²SCAN": 0.3}, "absorbed_light_that_frees_the_carrier_eV": {"HSE06": 1.23, "DD-r²SCAN": 1.56, "HISS": 1.51, "r²SCAN": 0.64}, "doubts_on_the_cross_section": "A point charge overstates the repulsion of so heavy or weakly screened a carrier.", "direct_multiphonon_cross_section_at_300_K_cm²": {"HSE06": "under 1e-24", "DD-r²SCAN": "under 1e-24", "HISS": "under 1e-24", "r²SCAN": "under 1e-24"}, "in_HSE06": {"coupling_eV_per_u½Å": 0.019, "coupling_taken_at": "Mo_i(+6)", "Sommerfeld_factor_at_300_K": 1.5e-11}}, "agreement_between_methods": {"the_level_lies": {"in the gap's lower half": "HSE06, DD-r²SCAN and HISS", "outside the gap": "r²SCAN"}, "the_lower_barrier_on_the_curves_is": {"the hole's": "HSE06, DD-r²SCAN, HISS and r²SCAN"}, "the_electron's_capture_is": {"inverted": "HSE06, DD-r²SCAN, HISS and r²SCAN"}, "the_hole's_capture_is": {"not inverted": "HSE06, DD-r²SCAN, HISS and r²SCAN"}, "range_of_λ_among_the_hybrids_as_percent_of_its_mean": 9}, "atoms_in_HSE06": {"orbital_that_takes_the_carrier": "By Löwdin's projections at x = 0.5 and one k-point, which can make like atoms differ, it has 54% on Mo1 (mostly d), 6% on O4 (mostly p), 6% on O1 (mostly p), 6% on Hf1 (mostly d) and 5% on O2 (mostly p), and 1% on the half of the atoms that is furthest from the defect.", "bonds_and_near_distances_that_change_most_Å_from_+6_to_+5": ["Hf3–O7 2.752 → 2.641", "O3–Hf2 2.687 → 2.589", "Hf1–O5 2.292 → 2.200", "O4–Mo1 1.903 → 1.979", "Hf1–Mo1 2.662 → 2.587", "Hf1–O7 2.382 → 2.308"], "columns": "atom | place at x = 0, in Å from the defect's middle | move to x = 1, in Å | moments at x = 0 and 1, in μB | Bader charges likewise", "nearest_atoms": ["Mo1 | 0.00 0.00 0.00 | -0.04 0.01 -0.03 | 0.00 0.65 | 2.77 2.49", "O1 | 1.12 1.37 -0.54 | 0.02 0.04 0.03 | 0.00 0.04 | -1.19 -1.23", "O2 | 0.66 -1.03 -1.40 | 0.01 -0.06 -0.02 | 0.00 0.04 | -1.19 -1.24", "O3 | -1.43 1.09 0.61 | -0.08 0.04 -0.06 | 0.00 0.03 | -1.23 -1.28", "O4 | 0.24 -1.63 0.95 | 0.01 -0.06 -0.01 | 0.00 0.04 | -1.17 -1.24", "O5 | 0.69 0.56 1.75 | -0.04 0.02 0.04 | 0.00 0.02 | -1.23 -1.27", "O6 | -0.98 0.86 -1.76 | 0.01 -0.01 -0.02 | 0.00 0.00 | -1.34 -1.34", "O7 | -1.84 -1.23 0.10 | -0.06 -0.03 0.05 | 0.00 0.01 | -1.34 -1.36", "Hf1 | -1.29 -0.46 2.28 | 0.05 0.00 -0.08 | 0.00 0.07 | 2.65 2.65", "Hf2 | -2.91 -0.04 -1.33 | 0.01 0.01 0.03 | 0.00 0.01 | 2.76 2.76", "Hf3 | -3.35 -3.13 1.40 | 0.02 0.03 0.00 | 0.00 0.00 | 2.75 2.76"]}, "curves_in_HSE06": {"columns": "x | Q in u½Å | the cell's energy in eV above its own minimum, of Mo_i(+6) | of Mo_i(+5). Brackets mark a point that the curve leaves out, as one charge's electrons are changing their state there or before it, and a dash one that wasn't obtained.", "points": ["-2.03 | -4.40 | 2.605 | 5.890", "-1.50 | -3.25 | 1.404 | 4.020", "-0.99 | -2.14 | 0.604 | 2.548", "-0.48 | -1.05 | 0.143 | 1.419", "0.00 | 0.00 | 0.000 | 0.644", "0.25 | 0.54 | 0.038 | 0.362", "0.50 | 1.08 | 0.149 | 0.161", "0.75 | 1.63 | 0.333 | 0.040", "1.00 | 2.17 | 0.586 | 0.000", "1.47 | 3.18 | 1.234 | 0.139", "1.97 | 4.27 | (2.115) | 0.598", "2.49 | 5.39 | (3.070) | 1.397", "3.03 | 6.58 | – | 2.595"]}, "host_crystal": {"primitive_cell_Å": ["5.1136 0.0000 -0.0068", "0.0000 5.1816 0.0000", "-0.8647 0.0000 5.2237"], "supercell_matrix": [[-1, 2, -1], [1, 2, 1], [2, -1, -1]], "nearest_image_Å": 12.4, "means_over_directions_in_r²SCAN": {"optical_permittivity": 4.55, "static_permittivity": 17.6, "mean_longitudinal_optical_phonon_meV": 83}, "masses_of_one_band_and_valley_in_HSE06": {"electron": {"density_of_states": 1.6, "harmonic_mean": 1.3}, "hole": {"density_of_states": 3.1, "harmonic_mean": 2.7}}}, "notes_on_the_results": {"notes_with_values_in_HSE06_unless_they_name_another_method": ["When the lowest Mo_i(+6) was given an electron, it relaxed to a state 0.46 eV above the lowest Mo_i(+5).", "In HSE06, DD-r²SCAN, HISS and r²SCAN the charge correction of Mo_i(+6) is large or fits poorly, so the level is less sure.", "In HSE06, DD-r²SCAN, HISS and r²SCAN the charge correction of Mo_i(+5) is large or fits poorly, so the level is less sure.", "In r²SCAN the level lies outside the gap, so one of the two charges would give up its carrier to a band.", "With no defect, this host traps two holes in HSE06 as an O–O bond, and this level is little deeper than that, if at all. "]}, "run_times": ["HSE06 relaxation and search for lower electronic states in our DFT code, 4 runs (145 atoms): 28 to 42 s each on one H200.", "HSE06 in our DFT code: both charges' relaxations, the points of both curves, and the searches for lower electronic states (145 atoms): 227 s on one H200.", "HSE06 relaxation of the perfect supercell, and band edges in the primitive cell, in our DFT code (144 atoms): 19 s on one H200.", "HSE06 electron–phonon couplings with the band edges in our DFT code (145 atoms): 159 s on one H200.", "DD-r²SCAN in our DFT code: both charges' relaxations, the points of both curves, and the searches for lower electronic states (145 atoms): 309 s on one H200.", "DD-r²SCAN relaxation of the perfect supercell, and band edges in the primitive cell, in our DFT code (144 atoms): 17 s on one H200.", "HISS in our DFT code: both charges' relaxations, the points of both curves, and the searches for lower electronic states (145 atoms): 376 s on one H200.", "HISS relaxation of the perfect supercell, and band edges in the primitive cell, in our DFT code (144 atoms): 49 s on one H200.", "r²SCAN in our DFT code: both charges' relaxations, the points of both curves, and the searches for lower electronic states (145 atoms): 1,080 s on 32 vCPUs (AMD EPYC).", "r²SCAN relaxation of the perfect supercell, and band edges in the primitive cell, in our DFT code (144 atoms): 20 s on 32 vCPUs (AMD EPYC)."]}